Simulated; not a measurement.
{"formula": "MnGaNbO6", "space_group": "P4_2nm", "property": "phonon spectrum", "method": {"name": "harmonic phonons by finite displacements in r²SCAN+U", "program": "The DFT code for the forces and phonopy 4.13 for the dynamical matrices, with our own scripts for the force constants, their interpolation and the sums", "known_error": "In our tests of r²SCAN on magnetic insulators, mostly with a U, the highest optical frequency at Γ, without any longitudinal shift, was typically 1% from the measured one and at worst 35% (17 crystals), and the entropy, which lacks the spins' part, up to 22% too low (4). Those tests had phonopy's usual interpolation, and not this one, which hasn't been tested against measurement. It's least sure for the softest sound waves, which it can make too stiff or too soft, and so for the displacements, above all in layers, chains or molecules."}, "notes": ["The force constants are from frozen waves at 6 distinct wavevectors, on a superlattice that is at least 9 Å across.", "The LO–TO splitting is from Born charges and ε∞ found by perturbation theory with PBEsol+U, on the crystal as relaxed in PBEsol+U, with a U of 3.9 eV on Mn, so the longitudinal modes and the highest frequency are less sure than the rest.", "On a superlattice under 10 Å across the displacements may be off by 5% or more, since it has few of the long waves on which they rest.", "The sums over the modes are given whether or not the crystal survives to each temperature, and leave out anharmonicity, thermal expansion and the spins' part.", "An instability between the calculated wavevectors could be missed, as could a weak one to a uniform strain.", "The Debye temperature is that of a Debye spectrum with the same mean frequency, and can lie far from the usual one, which rests on the sound waves.", "The remaining notes are on the crystal's structure and ground state.", "In our tests on oxides, the gap in r²SCAN with a U missed measured ones by 0.5 eV on average, and was about as often too wide as too narrow.", "r²SCAN+U can choose the wrong magnetic order, or give one to a crystal that really has none."], "structure": {"cell": {"a": 4.569, "c": 8.895}, "sites": [["Mn", "2a", 0, 0, 0], ["Ga", "2a", 0, 0, 0.3318], ["Nb", "2a", 0, 0, 0.665], ["O", "4c", 0.1907, 0.1907, 0.1615], ["O", "4c", 0.1932, 0.1932, 0.8375], ["O", "4c", 0.2046, 0.2046, 0.5011]], "relaxed_in": "r²SCAN+U (U = 1.7 eV on Mn)", "starting_structure": "a calculated one from the Alexandria database"}, "values": {"has_imaginary_modes": false, "highest_frequency_cm-1": 827, "optical_frequencies_at_gamma_cm-1": [76, 76, 142, 163, 163, 172, 216, 219, 219, 233, 233, 271, 276, 282, 282, 301, 309, 309, 311, 331, 350, 350, 350, 350, 367, 395, 411, 411, 431, 432, 445, 445, 450, 488, 488, 496, 526, 526, 545, 545, 545, 565, 593, 593, 647, 660, 673, 675, 731, 802, 827], "frequencies_at_zone_boundary_cm-1": {"Z": [65, 65, 78, 78, 145, 145, 164, 164, 171, 171, 204, 204, 235, 235, 253, 253, 268, 268, 313, 313, 321, 321, 337, 337, 358, 358, 376, 376, 413, 413, 420, 420, 463, 463, 474, 474, 488, 488, 520, 520, 538, 538, 552, 552, 595, 595, 648, 648, 664, 664, 739, 739, 820, 820], "M": [67, 67, 105, 105, 137, 137, 168, 168, 181, 181, 226, 226, 275, 275, 289, 289, 295, 295, 296, 296, 301, 301, 325, 325, 344, 344, 354, 354, 406, 406, 411, 411, 430, 430, 469, 469, 490, 490, 495, 495, 513, 513, 531, 531, 567, 567, 605, 605, 695, 695, 753, 753, 808, 808], "A": [78, 78, 108, 108, 145, 145, 190, 202, 207, 207, 228, 235, 235, 237, 263, 263, 272, 272, 282, 298, 301, 302, 317, 330, 353, 353, 356, 370, 416, 416, 419, 419, 438, 452, 462, 462, 496, 500, 505, 508, 511, 511, 524, 524, 556, 556, 607, 607, 692, 693, 752, 757, 801, 813], "X": [114, 114, 148, 148, 165, 165, 169, 169, 178, 178, 192, 192, 241, 241, 257, 257, 271, 271, 309, 309, 323, 323, 337, 337, 352, 352, 358, 358, 414, 414, 424, 424, 428, 428, 471, 471, 478, 478, 500, 500, 551, 551, 593, 593, 603, 603, 643, 643, 673, 673, 746, 746, 806, 806], "R": [122, 122, 135, 135, 164, 164, 165, 165, 179, 179, 215, 215, 241, 241, 262, 262, 273, 273, 295, 295, 303, 303, 327, 327, 356, 356, 363, 363, 420, 420, 422, 422, 436, 436, 464, 464, 487, 487, 514, 514, 548, 548, 593, 593, 601, 601, 638, 638, 672, 672, 754, 754, 799, 799]}, "dispersion_cm-1": {"(ζ, 0, 0)": {"ζ = 0": [0, 0, 0, 76, 78, 142, 163, 163, 172, 216, 219, 226, 233, 255, 271, 276, 282, 301, 305, 309, 311, 313, 331, 350, 350, 351, 367, 395, 395, 411, 428, 431, 432, 445, 446, 450, 488, 496, 500, 526, 527, 545, 545, 565, 587, 593, 647, 660, 673, 675, 731, 745, 802, 827], "ζ = 1/4*": [77, 100, 105, 112, 127, 143, 162, 169, 176, 201, 204, 210, 232, 235, 267, 281, 282, 295, 297, 302, 326, 332, 338, 344, 349, 353, 355, 376, 408, 416, 420, 427, 434, 438, 461, 467, 481, 484, 497, 514, 543, 544, 566, 567, 602, 612, 637, 649, 668, 693, 714, 760, 796, 821], "ζ = 1/2": [114, 114, 148, 148, 165, 165, 169, 169, 178, 178, 192, 192, 241, 241, 257, 257, 271, 271, 309, 309, 323, 323, 337, 337, 352, 352, 358, 358, 414, 414, 424, 424, 428, 428, 471, 471, 478, 478, 500, 500, 551, 551, 593, 593, 603, 603, 643, 643, 673, 673, 746, 746, 806, 806]}, "(ζ, ζ, 0)": {"ζ = 0": [0, 0, 0, 76, 78, 142, 163, 163, 172, 216, 219, 226, 233, 255, 271, 276, 282, 301, 305, 309, 311, 313, 331, 350, 350, 351, 367, 395, 395, 411, 428, 431, 432, 445, 446, 450, 488, 496, 500, 526, 527, 545, 545, 565, 587, 593, 647, 660, 673, 675, 731, 745, 802, 827], "ζ = 1/4*": [75, 83, 99, 130, 149, 163, 167, 172, 190, 196, 207, 217, 225, 246, 251, 279, 282, 294, 302, 304, 328, 330, 333, 336, 342, 349, 357, 389, 393, 412, 418, 424, 433, 444, 464, 467, 480, 485, 491, 527, 529, 534, 556, 563, 597, 599, 617, 639, 665, 701, 723, 769, 799, 815], "ζ = 1/2": [67, 67, 105, 105, 137, 137, 168, 168, 181, 181, 226, 226, 275, 275, 289, 289, 295, 295, 296, 296, 301, 301, 325, 325, 344, 344, 354, 354, 406, 406, 411, 411, 430, 430, 469, 469, 490, 490, 495, 495, 513, 513, 531, 531, 567, 567, 605, 605, 695, 695, 753, 753, 808, 808]}, "(0, 0, ζ)": {"ζ = 0": [0, 0, 0, 76, 76, 142, 163, 163, 172, 216, 219, 219, 233, 233, 271, 276, 282, 282, 302, 309, 309, 331, 350, 350, 351, 351, 367, 373, 395, 411, 411, 432, 445, 445, 450, 488, 488, 494, 526, 526, 545, 545, 545, 561, 593, 593, 635, 647, 660, 675, 725, 731, 807, 827], "ζ = 1/4*": [42, 42, 78, 78, 85, 150, 155, 155, 189, 199, 209, 209, 238, 245, 245, 276, 276, 279, 290, 311, 311, 342, 342, 350, 354, 356, 356, 379, 406, 412, 412, 429, 454, 454, 458, 488, 488, 489, 524, 524, 541, 541, 547, 558, 594, 594, 642, 648, 660, 671, 731, 736, 811, 826], "ζ = 1/2": [65, 65, 78, 78, 145, 145, 164, 164, 171, 171, 204, 204, 235, 235, 253, 253, 268, 268, 313, 313, 321, 321, 337, 337, 358, 358, 376, 376, 413, 413, 420, 420, 463, 463, 474, 474, 488, 488, 520, 520, 538, 538, 552, 552, 595, 595, 648, 648, 664, 664, 739, 739, 820, 820]}}, "density_of_states": {"bin_width_cm-1": 50, "percent_of_modes": [0, 3, 6, 9, 7, 9, 11, 6, 10, 9, 7, 5, 5, 4, 2, 3, 3]}, "mean_frequency_cm-1": 395, "mean_frequency_by_element_cm-1": {"Mn": 334, "Ga": 217, "Nb": 227, "O": 463}, "debye_temperature_of_the_mean_frequency_K": 758, "widest_gap_cm-1": 27, "branch_groups": [{"branches": 50, "range_cm-1": [0, 702], "kinetic_energy_percent": {"O": 64, "Ga": 12, "Mn": 12, "Nb": 12}}, {"branches": 2, "range_cm-1": [712, 769], "kinetic_energy_percent": {"O": 91}}, {"branches": 2, "range_cm-1": [796, 827], "kinetic_energy_percent": {"O": 97}}], "zero_point_energy_meV_per_atom": 73.5, "vibrational_free_energy_meV_per_atom": {"50 K": 73, "100 K": 73, "200 K": 66, "298 K": 53, "600 K": -23, "1000 K": -177}, "vibrational_entropy_J_per_K_mol_atoms": {"50 K": 0.6, "100 K": 3.0, "200 K": 9.8, "298 K": 16.2, "600 K": 30.8, "1000 K": 42.9}, "isochoric_heat_capacity_J_per_K_mol_atoms": {"50 K": 1.7, "100 K": 6.0, "200 K": 13.8, "298 K": 18.2, "600 K": 22.8, "1000 K": 24.1}, "isochoric_specific_heat_at_298_K_J_per_g_K": 0.524, "mean_on_site_force_constant_N_per_m": {"Mn": 431, "Ga": 237, "Nb": 391, "O": 231}, "rms_displacement_along_one_axis_at_298_K_Å": {"Mn": 0.055, "Ga": 0.064, "Nb": 0.062, "O": 0.07}, "rms_displacement_along_one_axis_at_0_K_Å": {"Mn": 0.034, "Ga": 0.037, "Nb": 0.033, "O": 0.052}, "rms_displacement_by_axis_at_298_K_Å": {"Mn": {"c": 0.05, "perpendicular to c": 0.057}, "Ga": {"c": 0.054, "perpendicular to c": 0.069}, "Nb": {"c": 0.054, "perpendicular to c": 0.066}, "O": {"c": 0.064, "perpendicular to c": 0.072}}}, "ground_state": {"method": "r²SCAN+U", "program": "dft", "energy_above_hull_meV_per_atom": 33, "magnetic_order": "antiferromagnetic"}, "notes_on_the_results": {"notes": ["For the interpolation, each force constant, apart from the dipoles' part, which is summed by Ewald's method, is shared among its pair's periodic images, with weights that fall as the seventh power of their distance, and the shares are then adjusted to meet Born and Huang's conditions of rotational invariance and zero stress. That leaves the modes at the superlattice's own wavevectors as they were calculated.", "The optical frequencies at Γ are without the shift of the longitudinal modes, which takes none above the highest.", "The zone's boundary is listed only where a wave doubles the cell. The softest mode there has 53% of its kinetic energy on Nb, 21% on Ga, 13% on O and 12% on Mn, and moves the atoms mostly perpendicular to c. Nb moves furthest.", "The forces are those of its calculated antiferromagnetic order at 0 K.", "The dispersion's lines are in the reciprocal axes of the conventional cell, and run from Γ up to the wave that doubles the primitive cell. A point with * is interpolated, which is least sure for the lowest branches, and can make a real mode imaginary, or an imaginary one real. At ζ = 0 the longitudinal modes have their shift for that direction. On a superlattice under 10 Å across, a low mode with * can be off by half or more, as one was in our test of HfVGe."]}, "run_times": {"this_property": ["r²SCAN+U single point, 74 runs (spin-polarised): from 14 s (36 atoms, 64 k-points) to 5.5 min (72 atoms, 32 k-points) on 16 vCPUs, summing to 2.0 h.", "PBEsol+U single point (36 atoms, 32 k-points, spin-polarised): 26 s on 4 vCPUs (Intel Xeon).", "PBEsol+U single point, 2 runs (36 atoms, spin-polarised): 12 s (147 k-points) and 24 s (128 k-points) on 16 vCPUs.", "PBEsol+U relaxation (36 atoms, 75 k-points, spin-polarised, 5 steps): 35 s on 16 vCPUs (Intel Xeon).", "PBEsol+U single point with band energies, 2 runs (36 atoms, 147 k-points, spin-polarised): 21 s (bands at 3 k-points) and 58 s (bands at 38 k-points) on 16 vCPUs (Intel Xeon).", "PBEsol+U DFPT permittivity and Born charges with their ground state (36 atoms, 75 k-points, further k-points of its own for the field's response, spin-polarised): 3.3 min on 16 vCPUs (Intel Xeon).", "phonopy, phonon spectrum and thermal properties from given force constants (18 atoms): 3 s on 4 vCPUs (AMD EPYC).", "phonopy, phonon spectrum and thermal properties from given force constants (18 atoms): 17 s on 1 vCPU (Intel Xeon).", "phonopy, phonon density of states from given force constants (18 atoms): 4 s on 1 vCPU (Intel Xeon).", "phonopy, phonon dispersion from given force constants (18 atoms): 1 s on 1 vCPU (Intel Xeon).", "Together these used 34 vCPU-hours."]}}